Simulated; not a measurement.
{"formula": "Sr2InGaO5", "space_group": "Cmc2_1", "property": "infrared spectrum", "method": {"name": "r²SCAN, from the harmonic vibrations at Γ and the Born charges", "program": "dft", "known_error": "In our tests of r²SCAN on 200 measured infrared and Raman lines of 41 crystals, half of the frequencies were within 1.6% and nine in ten within 7%, soft ones worst, but no intensity was compared with a measurement."}, "notes": ["By symmetry, the optical modes are 9A2, seen in Raman spectra alone; and 17A1 + 8B1 + 17B2, seen in both Raman and infrared spectra.", "Only a few kinds of bond are examined in naming a mode's motion, so it may also stretch others.", "The lines are at their harmonic, transverse frequencies. Stability away from Γ wasn't calculated. Intensities are areas, averaged over directions and for a mole of the formula as it's written. A relative one has the largest as 100, and is null where symmetry forbids the line. Brackets give the direction of the field that is absorbed. Only the main shares of the kinetic energy are given.", "The remaining notes are on the crystal's structure and ground state.", "The gap in r²SCAN is typically 20 to 30% too narrow, by our tests."], "caution": "Some of these results are doubtful; see the notes after them.", "values": {"infrared_active_lines": 42, "strongest_line_cm-1": 380, "its_intensity_km_per_mol": 902, "total_intensity_km_per_mol": 5523, "highest_polar_longitudinal_frequency_cm-1": 668, "lines": [{"frequency_cm-1": 64, "symmetry": "A1 (∥ c)", "relative_intensity": 0, "raman_active": true, "kinetic_energy": "Sr 52%, In 31%"}, {"frequency_cm-1": 79, "symmetry": "A2", "relative_intensity": null, "raman_active": true, "kinetic_energy": "Sr 70%, In 18%"}, {"frequency_cm-1": 88, "symmetry": "A2", "relative_intensity": null, "raman_active": true, "kinetic_energy": "In 47%, Sr 23%, Ga 16%"}, {"frequency_cm-1": 100, "symmetry": "A1 (∥ c)", "relative_intensity": 0, "raman_active": true, "kinetic_energy": "In 34%, Sr 33%, Ga 20%"}, {"frequency_cm-1": 102, "symmetry": "B2 (∥ b)", "relative_intensity": 0, "raman_active": true, "kinetic_energy": "Sr 59%, In 27%"}, {"frequency_cm-1": 106, "symmetry": "B1 (∥ a)", "relative_intensity": 2, "raman_active": true, "kinetic_energy": "In 52%, Sr 38%"}, {"frequency_cm-1": 113, "symmetry": "A1 (∥ c)", "relative_intensity": 0, "raman_active": true, "kinetic_energy": "Sr 62%, Ga 25%"}, {"frequency_cm-1": 114, "symmetry": "B1 (∥ a)", "relative_intensity": 0, "raman_active": true, "kinetic_energy": "Sr 96%"}, {"frequency_cm-1": 114, "symmetry": "A2", "relative_intensity": null, "raman_active": true, "kinetic_energy": "Sr 90%"}, {"frequency_cm-1": 130, "symmetry": "B2 (∥ b)", "relative_intensity": 0, "raman_active": true, "kinetic_energy": "Ga 58%, O 22%, Sr 15%"}, {"frequency_cm-1": 136, "symmetry": "B2 (∥ b)", "relative_intensity": 0, "raman_active": true, "kinetic_energy": "In 46%, Sr 35%"}, {"frequency_cm-1": 138, "symmetry": "A1 (∥ c)", "relative_intensity": 16, "raman_active": true, "kinetic_energy": "Sr 40%, O 30%, Ga 28%"}, {"frequency_cm-1": 141, "symmetry": "A2", "relative_intensity": null, "raman_active": true, "kinetic_energy": "Ga 61%, In 17%, O 16%"}, {"frequency_cm-1": 145, "symmetry": "B1 (∥ a)", "relative_intensity": 3, "raman_active": true, "kinetic_energy": "Ga 62%, Sr 19%"}, {"frequency_cm-1": 150, "symmetry": "B2 (∥ b)", "relative_intensity": 2, "raman_active": true, "kinetic_energy": "Sr 72%"}, {"frequency_cm-1": 163, "symmetry": "B2 (∥ b)", "relative_intensity": 0, "raman_active": true, "kinetic_energy": "Sr 77%"}, {"frequency_cm-1": 189, "symmetry": "A1 (∥ c)", "relative_intensity": 14, "raman_active": true, "kinetic_energy": "In 43%, Sr 37%"}, {"frequency_cm-1": 191, "symmetry": "B2 (∥ b)", "relative_intensity": 17, "raman_active": true, "kinetic_energy": "Ga 37%, In 36%, O 19%"}, {"frequency_cm-1": 205, "symmetry": "A1 (∥ c)", "relative_intensity": 7, "raman_active": true, "kinetic_energy": "O 58%, In 18%"}, {"frequency_cm-1": 219, "symmetry": "A1 (∥ c)", "relative_intensity": 5, "raman_active": true, "kinetic_energy": "Sr 77%"}, {"frequency_cm-1": 219, "symmetry": "B1 (∥ a)", "relative_intensity": 24, "raman_active": true, "kinetic_energy": "O 91%"}, {"frequency_cm-1": 221, "symmetry": "A2", "relative_intensity": null, "raman_active": true, "kinetic_energy": "O 89%"}, {"frequency_cm-1": 229, "symmetry": "A1 (∥ c)", "relative_intensity": 0, "raman_active": true, "kinetic_energy": "O 48%, Sr 32%"}, {"frequency_cm-1": 232, "symmetry": "B2 (∥ b)", "relative_intensity": 0, "raman_active": true, "kinetic_energy": "Sr 62%, O 15%"}, {"frequency_cm-1": 240, "symmetry": "B2 (∥ b)", "relative_intensity": 19, "raman_active": true, "kinetic_energy": "O 81%"}, {"frequency_cm-1": 295, "symmetry": "A1 (∥ c)", "relative_intensity": 7, "raman_active": true, "kinetic_energy": "O 87%"}, {"frequency_cm-1": 295, "symmetry": "A2", "relative_intensity": null, "raman_active": true, "kinetic_energy": "O 98%"}, {"frequency_cm-1": 298, "symmetry": "B2 (∥ b)", "relative_intensity": 93, "raman_active": true, "kinetic_energy": "O 88%"}, {"frequency_cm-1": 312, "symmetry": "B1 (∥ a)", "relative_intensity": 27, "raman_active": true, "kinetic_energy": "O 92%"}, {"frequency_cm-1": 317, "symmetry": "A2", "relative_intensity": null, "raman_active": true, "kinetic_energy": "O 93%"}, {"frequency_cm-1": 320, "symmetry": "A1 (∥ c)", "relative_intensity": 0, "raman_active": true, "kinetic_energy": "O 85%"}, {"frequency_cm-1": 325, "symmetry": "B1 (∥ a)", "relative_intensity": 22, "raman_active": true, "kinetic_energy": "O 97%"}, {"frequency_cm-1": 327, "symmetry": "B2 (∥ b)", "relative_intensity": 29, "raman_active": true, "kinetic_energy": "O 93%"}, {"frequency_cm-1": 349, "symmetry": "A1 (∥ c)", "relative_intensity": 74, "raman_active": true, "kinetic_energy": "O 70%"}, {"frequency_cm-1": 358, "symmetry": "B2 (∥ b)", "relative_intensity": 11, "raman_active": true, "kinetic_energy": "O 88%"}, {"frequency_cm-1": 364, "symmetry": "A1 (∥ c)", "relative_intensity": 12, "raman_active": true, "kinetic_energy": "O 87%"}, {"frequency_cm-1": 380, "symmetry": "B1 (∥ a)", "relative_intensity": 100, "raman_active": true, "kinetic_energy": "O 88%"}, {"frequency_cm-1": 394, "symmetry": "A2", "relative_intensity": null, "raman_active": true, "kinetic_energy": "O 89%"}, {"frequency_cm-1": 431, "symmetry": "B2 (∥ b)", "relative_intensity": 0, "raman_active": true, "kinetic_energy": "O 94%"}, {"frequency_cm-1": 455, "symmetry": "A1 (∥ c)", "relative_intensity": 0, "raman_active": true, "kinetic_energy": "O 89%"}, {"frequency_cm-1": 473, "symmetry": "B2 (∥ b)", "relative_intensity": 2, "raman_active": true, "kinetic_energy": "O 91%"}, {"frequency_cm-1": 477, "symmetry": "A1 (∥ c)", "relative_intensity": 13, "raman_active": true, "kinetic_energy": "O 93%"}, {"frequency_cm-1": 496, "symmetry": "B2 (∥ b)", "relative_intensity": 22, "raman_active": true, "kinetic_energy": "O 88%"}, {"frequency_cm-1": 510, "symmetry": "A1 (∥ c)", "relative_intensity": 0, "raman_active": true, "kinetic_energy": "O 95%"}, {"frequency_cm-1": 525, "symmetry": "B2 (∥ b)", "relative_intensity": 2, "raman_active": true, "kinetic_energy": "O 89%"}, {"frequency_cm-1": 561, "symmetry": "B1 (∥ a)", "relative_intensity": 38, "raman_active": true, "kinetic_energy": "O 88%", "motion": "stretches Ga–O"}, {"frequency_cm-1": 561, "symmetry": "A2", "relative_intensity": null, "raman_active": true, "kinetic_energy": "O 88%", "motion": "stretches Ga–O"}, {"frequency_cm-1": 587, "symmetry": "A1 (∥ c)", "relative_intensity": 23, "raman_active": true, "kinetic_energy": "O 89%", "motion": "stretches Ga–O"}, {"frequency_cm-1": 611, "symmetry": "B2 (∥ b)", "relative_intensity": 17, "raman_active": true, "kinetic_energy": "O 91%", "motion": "stretches Ga–O"}, {"frequency_cm-1": 636, "symmetry": "A1 (∥ c)", "relative_intensity": 4, "raman_active": true, "kinetic_energy": "O 95%", "motion": "stretches Ga–O"}, {"frequency_cm-1": 659, "symmetry": "B2 (∥ b)", "relative_intensity": 2, "raman_active": true, "kinetic_energy": "O 89%", "motion": "stretches Ga–O"}]}, "structure": {"cell": {"a": 3.286, "b": 14.198, "c": 10.529}, "sites": [["Sr", "4a", 0, 0.1184, 0], ["Sr", "4a", 0, 0.1324, 0.4251], ["In", "4a", 0, 0.2177, 0.7047], ["Ga", "4a", 0, 0.4948, 0.2376], ["O", "4a", 0, 0.0539, 0.6758], ["O", "4a", 0, 0.2868, 0.0685], ["O", "4a", 0, 0.2955, 0.3385], ["O", "4a", 0, 0.3764, 0.6962], ["O", "4a", 0, 0.5002, 0.9121]], "relaxed_in": "r²SCAN", "starting_structure": "a calculated one from the Alexandria database"}, "ground_state": {"method": "r²SCAN", "program": "dft", "energy_above_hull_meV_per_atom": 21, "magnetic_order": "none"}, "notes_on_the_results": {"notes": ["The second strongest line, at 298 cm⁻¹, is 93% as strong as the strongest, so a small error could make them change places.", "The Born charges, as means over directions and each element's atoms, are 2.48 for Sr, 3.23 for In, 2.80 for Ga and −2.20 for O. A line's dipole needn't follow from the mean Born charges, since their principal values run from −2.93 to −1.61 for O."]}, "run_times": {"this_property": ["r²SCAN DFPT Γ-point phonons, permittivity and Born charges with their ground state (18 atoms, 81 k-points, further k-points of its own for the field's response): 52 s on 16 vCPUs (AMD EPYC)."]}}